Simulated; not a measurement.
{"formula": "ScAuGa2", "space_group": "Cmcm", "property": "relaxed structure and formation energy", "method": {"name": "r²SCAN", "program": "our DFT code", "known_error": "On alloys and other crystals with few anions or none in our tests, it missed measured formation enthalpies by 0.05 eV per atom and volumes by 1.5% on average. Its competing phases and elements may have used any of our builds. Put on one zero, their energies agreed within 0.13 meV per atom in nine of ten, but about one magnetic run in fifty ended in another state."}, "notes": ["A learned potential took the relaxation's first steps, and DFT finished it. No distortion of lower symmetry was looked for, except any that an order of spins or orbitals brings, so the crystal may be unstable against one.", "The values with spin–orbit coupling rest on a further run, with no atom moved. All the others leave it out. In our tests on six compounds, our DFT code and VASP differed by 0.01 eV per atom on average in the coupling's effect on the formation energy.", "The hull is built from a list of measured and predicted phases of these elements, in the same method. Most of those were relaxed by a learned potential and then loosely by DFT, which in a few left the potential's cell as it was.", "In our tests the cohesive energies of 22 transition metals missed by 0.4 eV per atom on average, and a compound carries its elements' errors in proportion.", "The states at the Fermi level are averaged over about 0.1 eV.", "The formation energy is relative to hcp Sc (ferromagnetic in r²SCAN, unlike the real metal; the moments lower that metal by about 40 meV per Sc atom), fcc Au and α-Ga.", "Our list of phases has no other structure of this formula, so none was compared."], "values": {"formation_energy_eV_per_atom": -0.62, "energy_above_hull_meV_per_atom": 4, "cohesive_energy_eV_per_atom": 3.9, "band_gap_eV": 0.0, "states_at_fermi_level_per_eV_per_atom": 0.4, "unenhanced_sommerfeld_coefficient_mJ_per_K2_per_mol_of_atoms": 0.94, "density_g_per_cm3": 9.01, "volume_Å3_per_atom": 17.57, "magnetic_order": "none", "formation_energy_with_spin_orbit_eV_per_atom": -0.64, "band_gap_with_spin_orbit_eV": 0.0, "states_at_fermi_level_with_spin_orbit_per_eV_per_atom": 0.4, "dimensions_of_bonding": 3, "is_polar": false, "nearest_neighbours_Å": {"Ga–Ga": 2.49, "Au–Ga": 2.62, "Sc–Au": 2.9}, "neighbours": {"Sc": "3 Au (1 at 2.90 and 2 at 3.01 Å), 10 Ga (4 at 2.92, 4 at 3.24 and 2 at 3.25 Å) and 2 Sc at 3.67 Å [2 more Au at 3.49 Å]", "Au": "6 Ga (2 at 2.62 and 4 at 2.66 Å) and 3 Sc (1 at 2.90 and 2 at 3.01 Å)", "Ga": "2 Ga at 2.49 and 2.63 Å, 3 Au (1 at 2.62 and 2 at 2.66 Å) and 5 Sc (2 at 2.92, 2 at 3.24 and 1 at 3.25 Å)"}, "lowest_mixture_of_other_formulas": [{"formula": "Sc2AuGa3", "space_group": "P3m1", "share_of_atoms": 0.5, "formation_energy_eV_per_atom": -0.734, "structure_is_by_analogy": true}, {"formula": "AuGa2", "space_group": "Fm-3m", "share_of_atoms": 0.25, "formation_energy_eV_per_atom": -0.225, "structure_is_from": "the Materials Project"}, {"formula": "ScAuGa", "space_group": "Imm2", "share_of_atoms": 0.25, "formation_energy_eV_per_atom": -0.805, "structure_is_by_analogy": true}], "energy_above_that_mixture_meV_per_atom": 4}, "structure": {"cell": {"a": 4.292, "b": 10.034, "c": 6.529}, "sites": [["Sc", "4c", 0, 0.0833, 0.25], ["Au", "4c", 0, 0.7943, 0.25], ["Ga", "8f", 0, 0.3798, 0.0483]], "relaxed_in": "r²SCAN", "before_relaxation": {"source": "a calculated one from the Alexandria database", "space_group": "Cmcm", "cell": {"a": 4.347, "b": 10.149, "c": 6.565}, "sites": [["Sc", "4c", 0, 0.0859, 0.25], ["Au", "4c", 0, 0.7988, 0.25], ["Ga", "8f", 0, 0.3794, 0.0459]]}}, "notes_on_the_results": {"notes": ["The relaxed crystal is itself among the listed phases, one from Alexandria.", "No lower state came from starting with parallel or opposed spins."]}, "run_times": {"relaxation_and_ground_state": ["The learned potential PET-MAD, first guess at the structure, which DFT may not use (8 atoms): 10 s on 4 vCPUs (AMD EPYC).", "Our DFT code, r²SCAN single point, 8 runs (8 atoms): from 7 s (240 k-points, light settings) to 19 s (240 k-points, spin-polarised, light settings) on 4 vCPUs (AMD EPYC), summing to 99 s.", "Our DFT code, r²SCAN single point, 4 runs (16 atoms, spin-polarised, light settings): from 12 s (120 k-points) to 22 s (160 k-points) on 16 vCPUs, summing to 62 s.", "Our DFT code, r²SCAN relaxation (8 atoms, 300 k-points, 5 steps): 15 s on 16 vCPUs (AMD EPYC).", "Our DFT code, r²SCAN single point with band energies (8 atoms, 288 k-points, bands at 262 k-points): 7 s on 16 vCPUs (AMD EPYC).", "Our DFT code, r²SCAN single point with density of states (8 atoms, 144 k-points, 1,152-point k-mesh for the density of states): 13 s on 4 vCPUs (AMD EPYC).", "Our DFT code, r²SCAN+SOC single point with density of states (8 atoms, 144 k-points, 1,152-point k-mesh for the density of states): 19 s on 16 vCPUs (AMD EPYC).", "Together these used 36 vCPU-minutes."]}}